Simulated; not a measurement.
{"formula": "Y3Ti3O8Se2", "space_group": "P2_1/m", "property": "refractive index and optical absorption", "method": {"name": "r²SCAN+U by independent particles, moved to HSE06's gap, without excitons, local fields, phonons or spin–orbit coupling", "program": "dft", "known_error": "We have no test on magnets, and in our tests on 54 other crystals with direct gaps over 1.2 eV, it missed the refractive index measured below the gap by 3% on average."}, "notes": ["In a magnet one shift for all transitions is crude, and those within an ion's own shell, which colour many such crystals, are missing.", "HSE06 can hold up moments and open a false gap in a compound that is really a metal, as many with one d electron or a mixed valence are.", "The onsets share the error of HSE06's gap. In our tests on seven magnetic oxides of Ti or V, HSE06's gap was 0.9 to 2.2 eV wider than the measured one.", "The remaining notes are on the crystal's structure and ground state.", "r²SCAN+U can choose the wrong magnetic order, or give one to a crystal that really has none.", "A U can give moments to a compound with one d electron that really has none, as it does the metal SrVO₃, and VO₂, whose ions really pair."], "caution": "Some of these results are doubtful; see the notes after them.", "structure": {"cell": {"a": 9.756, "b": 3.81, "c": 13.23, "beta": 110.52}, "sites": [["Y", "2e", 0.0464, 0.25, 0.1604], ["Y", "2e", 0.4114, 0.25, 0.5908], ["Y", "2e", 0.5841, 0.25, 0.9162], ["Ti", "2e", 0.6816, 0.25, 0.2275], ["Ti", "2e", 0.8039, 0.25, 0.6012], ["Ti", "2e", 0.946, 0.25, 0.4017], ["O", "2e", -0.0003, 0.25, 0.5727], ["O", "2e", 0.1805, 0.25, 0.4286], ["O", "2e", 0.3642, 0.25, 0.7657], ["O", "2e", 0.552, 0.25, 0.0804], ["O", "2e", 0.6063, 0.25, 0.5299], ["O", "2e", 0.7364, 0.25, 0.3875], ["O", "2e", 0.8737, 0.25, 0.2405], ["O", "2e", 0.883, 0.25, 0.7461], ["Se", "2e", 0.1632, 0.25, 0.9847], ["Se", "2e", 0.3868, 0.25, 0.2543]], "relaxed_in": "r²SCAN+U (U = 1.4 eV on Ti)", "starting_structure": "a guess, made by putting other elements into another crystal's structure, and relaxing or resizing it with learned potentials"}, "values": {"refractive_index_at_long_wavelengths": 2.34, "electronic_permittivity": 5.48, "refractive_index_at_589_nm": 2.54, "refractive_index_at_589_nm_by_polarisation": {"at 20° from c": 2.39, "along b": 2.49, "at 40° from a": 2.72}, "birefringence_at_long_wavelengths": 0.216, "birefringence_at_589_nm": 0.331, "abbe_number": null, "onset_of_direct_absorption_at_1_per_μm_eV": 2.13, "onset_above_band_gap_eV": 0.52, "onset_of_direct_absorption_at_10_per_μm_eV": 3.8, "direct_absorption_at_589_nm_per_μm": 0.39, "efficiency_of_an_ideal_solar_cell_0.5_μm_thick_by_direct_absorption_percent": 16.7}, "ground_state": {"method": "r²SCAN+U", "program": "dft", "energy_above_hull_meV_per_atom": 0, "magnetic_order": "antiferromagnetic"}, "notes_on_the_results": {"notes": ["Every transition is moved up by 0.74 eV, which makes the least direct gap 1.62 eV, as in HSE06. That is also its band gap, to within 0.02 eV.", "The transition across r²SCAN+U's least direct gap, at Γ, is weak: its Kane energy 2|p|²/m is 0.02 eV, as a mean over polarisations. The first transition at that point whose mean Kane energy is 1 eV or more lies 2.87 eV higher.", "Direct absorption that is under 1 per μm, but can still matter in a thick piece, begins at the least direct gap of 1.62 eV.", "Some polarisation reaches 1 per μm at 1.64 eV, but from 1.83 to 2.11 eV none does, and only at 2.36 eV do they all. The first polarisation lies along b and the last along c, 90° apart. In between, the strongest absorption falls back to 0.27 per μm, at 1.98 eV.", "Up to 9 eV, the mean ε₂, smoothed by 0.1 eV, has peaks of 1.3 at 2.7 eV, 8.0 at 6.8 eV and 6.5 at 8.4 eV.", "Light of 589 nm lies above the direct gap, so the index there is the real part of a complex one, which we haven't tested and which can change fast with the wavelength. The mean index rises by 0.1573 from 656 to 486 nm, for an Abbe number of 9.8, which doesn't count, since the crystal absorbs at or near those wavelengths.", "Sunlight (AM1.5G) offers 25.2 mA/cm² above the band gap of 1.61 eV, of which a film 500 nm thick on a mirror, with no reflection at its front, absorbs 14.0. With only the radiative loss of a perfect absorber with that gap, a film's efficiency would be 16.7%.", "A weaker band lies below the main absorption, and the onset at 1 per μm may be either's."]}, "run_times": {"this_property": ["HSE06 single point with band energies (32 atoms, 18 k-points, bands at 8 k-points, spin-polarised): 88 s on 16 vCPUs (AMD EPYC).", "r²SCAN+U single point with independent-particle optics (32 atoms, 84 k-points, 42-point k-mesh for the optics, 307 bands, k·p interpolation between the k-points, spin-polarised): 4.1 min on 16 vCPUs (Intel Xeon).", "r²SCAN+U single point with independent-particle optics (32 atoms, 84 k-points, 1 k-point for the optics, 102 empty bands, spin-polarised): 3.9 min on 16 vCPUs (Intel Xeon).", "Together these used 2.5 vCPU-hours."]}}